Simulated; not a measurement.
{"formula": "HfNb4Ir5", "space_group": "P4/mmm", "property": "plasma frequency and Fermi velocity", "method": {"name": "r²SCAN", "program": "The DFT code and BoltzTraP2 26.3.1", "known_error": "In our tests on 28 metals, its plasma frequencies missed the measured ones by 13% in the median and were mostly too high, most of all in the magnets Fe and FeSn, at 1.7 and 2.6 times the measured."}, "notes": ["BoltzTraP2 interpolated the bands from 2112 irreducible k-points. The sums over the Fermi surface are at 300 K, without spin–orbit coupling. The plasma frequency is Drude's, unscreened. All electrons are taken to have one mean free path λ, which isn't calculated. Correlations that make electrons heavier are left out."], "values": {"plasma_frequency_eV": 6.86, "rms_fermi_velocity_1e5_m_per_s": 6.33, "resistivity_times_mean_free_path_1e-16_ohm_m2": 7.03, "lowest_plasma_frequency_eV": 6.33, "highest_plasma_frequency_eV": 7.11, "resistivity_times_mean_free_path_along_best_axis_1e-16_ohm_m2": 6.34, "resistivity_times_mean_free_path_along_worst_axis_1e-16_ohm_m2": 8.97}, "structure": {"cell": {"a": 2.905, "c": 19.095}, "sites": [["Hf", "1a", 0, 0, 0], ["Nb", "2g", 0, 0, 0.2004], ["Nb", "2g", 0, 0, 0.4001], ["Ir", "1d", 0.5, 0.5, 0.5], ["Ir", "2h", 0.5, 0.5, 0.1006], ["Ir", "2h", 0.5, 0.5, 0.3001]], "relaxed_in": "r²SCAN", "starting_structure": "a calculated one from the Alexandria database"}, "ground_state": {"method": "r²SCAN", "program": "dft", "energy_above_hull_meV_per_atom": 51, "magnetic_order": "none"}, "notes_on_the_results": {"notes": ["The plasma frequency is 7.11 eV in the ab plane and 6.33 along c, with a root mean square of 6.86. On their own k-mesh, these sums have 0.72 states per eV and atom at the Fermi level.", "The resistivity times λ is 6.34 × 10⁻¹⁶ Ω m² in the ab plane and 8.97 along c, with a harmonic mean of 7.03."]}, "run_times": {"this_property": ["r²SCAN single point with band energies (10 atoms, 256 k-points, bands at 63 k-points): 17 s on 4 vCPUs (AMD EPYC).", "r²SCAN single point with band energies, 10 runs (10 atoms, 256 k-points): from 12 s (bands at 155 k-points) to 22 s (bands at 320 k-points) on 16 vCPUs, summing to 3.0 min.", "BoltzTraP2, band interpolation and Boltzmann transport, 5 runs (10 atoms, 15 bands): from 12 s (63 irreducible k-points) to 35 s (2,112 irreducible k-points) on 4 vCPUs (AMD EPYC), summing to 88 s.", "Together these used 54 vCPU-minutes."]}}